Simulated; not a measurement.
{"formula": "Ta2FeNiSn2", "space_group": "I-42d", "property": "electric field gradients and quadrupole couplings", "method": {"name": "r²SCAN", "program": "our DFT code", "known_error": "In our tests on 74 crystals, 83 quadrupole couplings of various elements lay typically 10% from the measured ones, and within 25% four times in five, though small ones can be far off."}, "notes": ["The gradients are for atoms at rest. Vzz is the tensor's principal value of largest size. A coupling is the size of eQVzz/h, for the isotope's tabulated quadrupole moment Q (Stone, IAEA, INDC(NDS)-0833, 2021).", "Spin–orbit coupling is left out, which can move the gradients at and beside Ta and Sn. In our tests it moved some heavy elements' by next to nothing, and Bi's in Bi₂Se₃ by over half.", "The gradient at Ni is less sure than the known error says. In our repeats of gradients over 0.3 × 10²¹ V/m² that passed our other checks, our DFT code's and VASP's sizes differed by over a quarter at 17 of 48 sites of Ni and 12 of 44 of Ir, against 4% of all others.", "The remaining notes are on the crystal's structure and ground state.", "In an intermetallic compound, boride, carbide or silicide of a transition metal, the gap in r²SCAN can be too wide as well as too narrow."], "caution": "Some of these results are doubtful; see the notes after them.", "values": {"sites": {"Ta": {"Vzz_1e21_V_per_m2": -7.47, "asymmetry": 0.82, "isotope": "181Ta", "quadrupole_coupling_size_MHz": 572, "highest_NQR_line_MHz": 114}, "Fe": {"Vzz_1e21_V_per_m2": 0.79, "asymmetry": 0.0}, "Ni": {"Vzz_1e21_V_per_m2": -0.78, "asymmetry": 0.0, "Vzz_axis": "along c", "isotope": "61Ni", "quadrupole_coupling_size_MHz": 3.05, "highest_NQR_line_MHz": 1.53}, "Sn": {"Vzz_1e21_V_per_m2": -2.76, "asymmetry": 0.9}}}, "structure": {"cell": {"a": 5.945, "c": 11.874}, "sites": [["Ta", "8d", 0.2392, 0.25, 0.125], ["Fe", "4a", 0, 0, 0], ["Ni", "4b", 0, 0, 0.5], ["Sn", "8d", 0.7466, 0.25, 0.125]], "relaxed_in": "r²SCAN", "starting_structure": "a calculated one from the Open Quantum Materials Database"}, "ground_state": {"method": "r²SCAN", "program": "our DFT code", "energy_above_hull_meV_per_atom": 0, "magnetic_order": "none"}, "notes_on_the_results": {"notes": ["By Löwdin's projections, Ni's d orbitals hold 8.82 electrons, and dxy + dx²−y² − (dxz + dyz)/2 − dz² is −0.02, with z along the axis of Vzz. These counts move charge from anions to cations, so they compare only between sites with like neighbours, and to about 0.03 electron. A positive imbalance makes Vzz more positive, but uneven p orbitals, which aren't counted, often outweigh it.", "Where the asymmetry is near 1, Vzz's sign and axis say little."]}, "run_times": {"this_property": ["Our DFT code, r²SCAN single point with electric field gradients (12 atoms, 200 k-points): 25 s on 4 vCPUs (AMD EPYC).", "Our DFT code, r²SCAN single point (12 atoms, 200 k-points): 36 s on 4 vCPUs (AMD EPYC).", "Together these used 4.1 vCPU-minutes."]}}